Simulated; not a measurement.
{"formula": "V3WMn4", "space_group": "Pmmm", "property": "magnetic moments under pressure", "method": {"name": "r²SCAN, from cells of slightly less and more volume with the shape and atoms relaxed, at 0 K", "program": "dft", "known_error": "In our tests of r²SCAN on three strongly magnetic metals, the net moment's fall with pressure was within 12% of the measured one in two of them, but three times too small in YFe₂, and in 29 crystals whose d ln m/d ln V was 1 or more, another meta-GGA found no magnetic order in half, and typically differed by a factor of two in the rest."}, "notes": ["r²SCAN can give V, Cr or Mn moments that are too large, or that the real metal lacks, and may then make it far too soft. In one test, on ten metals in which a third or more of the atoms were of those elements and had at least 1 μB, three bulk moduli were 24 to 43% below the measured ones, and the rest within 18%.", "The values leave out spin–orbit coupling.", "The remaining notes are on the crystal's structure and ground state.", "The magnetic orders were compared without spin–orbit coupling, which is strong on W, and can change which is lowest.", "r²SCAN can give a metal moments that are too large, or that the real one lacks, and can choose the wrong order.", "r²SCAN's large moments on V made several metals' volumes over 5% too large in our tests."], "structure": {"cell": {"a": 2.966, "b": 4.255, "c": 8.542}, "sites": [["V", "1a", 0, 0, 0], ["V", "2r", 0, 0.5, 0.2491], ["W", "1c", 0, 0, 0.5], ["Mn", "1f", 0.5, 0.5, 0], ["Mn", "1h", 0.5, 0.5, 0.5], ["Mn", "2s", 0.5, 0, 0.2468]], "relaxed_in": "r²SCAN", "starting_structure": "a calculated one from the Alexandria database"}, "values": {"log_moment_slope_with_log_volume": 2.19, "hydrostatic_bulk_modulus_GPa": 103}, "ground_state": {"method": "r²SCAN", "program": "dft", "energy_above_hull_meV_per_atom": 83, "magnetic_order": "ferrimagnetic"}, "notes_on_the_results": {"notes": ["With 2% less and more volume (steps of 0.02 in ln V), and the shape and atoms relaxed, in the same magnetic order, the pressure changes by +2.08 and −2.02 GPa, which is a bulk modulus of 103 GPa. Each 1% of volume changes a by 0.31%, b by 0.34% and c by 0.35%.", "The integral of the spin density's size, which is 2.40 μB per atom, changes by −4.59% when squeezed and by +4.16% when stretched, so d ln m/d ln V is 2.19. The net moment changes by −0.084 and +0.066 μB per formula unit."]}, "run_times": {"this_property": ["r²SCAN relaxation in a fixed cell, 8 runs (8 atoms, 768 k-points, spin-polarised): from 21 s (1 step) to 48 s (4 steps) on 16 vCPUs (Intel Xeon), summing to 4.5 min."]}}